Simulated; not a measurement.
{"formula": "Lu3ScO6", "space_group": "R-3", "property": "point defect", "of": {"defect": "Lu on Sc's site", "site": ["Sc", "3b", 0, 0, 0.5]}, "method": {"name": "r²SCAN supercell at one k-point, searched from several starting structures in PBEsol, corrected for its size, and set against HSE06's band edges", "program": "VASP 6.6.1, with our DFT code for the band edges and the permittivity, and pydefect 0.10.1 for the correction"}, "notes": ["An electron that might trap itself beside it wasn't sought. Only the nearest neighbours are listed, so longer bonds may be left out.", "The remaining notes are on the crystal's structure and ground state.", "The gap in r²SCAN is typically 20 to 30% too narrow, by our tests."], "caution": "Some of these results are doubtful; see the notes after them.", "structure": {"cell": {"a": 9.266, "c": 10.786}, "sites": [["Lu", "18f", 0.0411, 0.2666, 0.2062], ["Sc", "3a", 0, 0, 0], ["Sc", "3b", 0, 0, 0.5], ["O", "18f", 0.0258, 0.2112, 0.4024], ["O", "18f", 0.0279, 0.1865, 0.8771]], "relaxed_in": "r²SCAN", "starting_structure": "a guess, made by putting other elements into another crystal's structure, and relaxing or resizing it with learned potentials"}, "values": {"stable_charges": null, "transition_levels": null, "formation_energy_with_fermi_level_at_valence_band_top_eV": null, "formation_energy_with_fermi_level_in_mid_gap_eV": null}, "ground_state": {"method": "r²SCAN", "program": "our DFT code", "energy_above_hull_meV_per_atom": 0, "magnetic_order": "none"}, "notes_on_the_results": {"notes": ["Charges from +2 to −2 were calculated, in a supercell of 80 atoms whose images lie 10.8 Å apart. There, at one mean-value k-point, away from Γ, VASP relaxed 17 defect structures with PBEsol, and then, with r²SCAN, the best at each charge that the defect held. A relaxation stops, often at its first step in the second functional, once it is predicted to gain under 4 meV more in the first or 8 meV in the second, and that gain is counted. One that runs out of steps may have up to 50 meV left. The size correction (after Kumagai and Oba) uses a static permittivity of 11.4 to 13.1 by axis. Of two sites it is on the one that is lowest at a charge of 0, by 0.42 eV in PBEsol. Its other charges were started only there, and on another site its levels may differ.", "The band edges are HSE06's, by our DFT code, 6.0 eV apart. Aligned by the mean electrostatic potential, HSE06's valence-band top lies 0.88 eV below r²SCAN's, and its conduction-band bottom 0.29 eV above r²SCAN's, whose gap is 4.78 eV with the supercell's settings. Unless it is said below, a deep level stays put while those edges move, so its depth changes by that edge's shift.", "The defect's levels aren't settled, since r²SCAN puts Lu's 4f levels so high that they make much of the valence-band top, and would take a hole that belongs elsewhere.", "What follows is what came out all the same, and none of it is settled. As the Fermi level rises through the gap, the defect's charge goes from +1 to 0, then −2. (+1/0) lies 0.48 eV above the valence-band top and 5.47 eV below the conduction-band bottom: its hole traps itself on a single Lu (one with 6 O neighbours). That comes from the closed shell's own orbital, counted from the band edge, which avoids the self-interaction that spreads such a carrier. This level moves with that edge, so HSE06's shift is no part of its depth. This study doesn't try the perfect crystal, which may trap a hole as deeply by itself. (0/−2) isn't settled: at a charge of −1, its hole might trap itself in so polar a crystal, and no distortion that would trap it was calculated. Whatever that state's energy, the charges 0 and −2 cross 5.85 eV above the valence-band top and 0.10 eV below the conduction-band bottom. The charge of 0 may not be stable at all, since the state at a charge of −1 may lie lower.", "At a charge of 0, it has 6 O at 2.20 Å, where Sc had 6 O at 2.13 Å. At a charge of −2, it has 6 O at 2.21 to 2.32 Å, where Sc had 6 O at 2.13 Å, and lies 0.3 Å off the site. At a charge of +1 the defect has the trapped hole. 58% of its orbital is on one Lu, with 20% in all on two O nearby. The Lu's 6 bonds to O, of 2.20 Å, shorten by between 0.05 and 0.08 Å.", "Formation energy, not settled: 0.22 eV with the Fermi level in mid-gap (−0.26 eV at the valence-band top and 0.01 eV at the conduction-band bottom), under the conditions of growth that favour the defect most, with chemical potentials, counted from the elements at 0 K, of 0.00 eV for Lu and 0.00 eV for Sc, in equilibrium with solid Lu₂O₃ from the Materials Project. Under the conditions that favour it least, it costs 0.01 eV more. Where the energy is below zero, the defect would form until it had moved the Fermi level.", "At a charge of +1 the defect can capture an electron from the conduction-band bottom, which frees 5.47 eV. Its luminescence isn't settled, since its levels aren't, so these numbers are only for information. The atoms then move, by 1.4 amu^½ Å in mass-weighted distance, and give 0.73 eV to phonons, so the emission peaks at 4.75 eV. Of that relaxation, 0.33 eV is the correction for the cell's size, mostly for the ions' polarisation beyond it. The motion and its forces are only those within the cell. By the forces that set off that motion, the phonons' mean energy is 74 meV, and so the Huang–Rhys factor is 9.8. That makes the band 0.55 eV wide at half its height in the cold, and 0.58 eV at 300 K. The two states' parabolas cross 7.7 eV up, which is the classical barrier to capture without light. Any error in HSE06's gap passes into these energies.", "These further numbers aren't settled. With a calculated band mass of 3 free-electron masses, a hydrogen-like model would bind the hole at a charge of −1 by roughly 1 eV, though it doesn't hold for so tight an orbit."], "on_the_method": {"known_error": "This sort of defect wasn't checked systematically, but donors' levels deeper than 0.1 eV were 0.4 eV from measured ones on average, and anion vacancies' 0.6 eV; formation energies were 0.5 eV off for Schottky and Frenkel pairs, nearly all in halides, and a like calculation of neutral oxygen vacancies was 0.8 eV off."}}, "run_times": {"this_property": ["Our DFT code, r²SCAN single point (20 atoms, 54 k-points): 12 s on 4 vCPUs (AMD EPYC).", "Our DFT code, HSE06 single point (20 atoms, 3×3×3 k-mesh): 44 s on 16 vCPUs (AMD EPYC).", "Our DFT code, r²SCAN single point with band energies (20 atoms, 81 k-points, bands at 4 k-points): 15 s on 4 vCPUs (AMD EPYC).", "Our DFT code, r²SCAN DFPT Γ-point phonons, permittivity and Born charges with their ground state (20 atoms, 54 k-points, further k-points of its own for the field's response): 61 s on 16 vCPUs (AMD EPYC).", "pydefect, finite-size charge corrections, 20 runs: 2 to 4 s each on 4 vCPUs, summing to 46 s.", "Its runs, timed or not, include those on the perfect crystal, and any on an element, but not those behind its hull of competing phases."]}}